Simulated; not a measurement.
{"formula": "FeTaTe4", "space_group": "C2/m", "property": "electric field gradients and quadrupole couplings", "method": {"name": "r²SCAN+rVV10", "program": "dft", "known_error": "In our tests on 74 crystals, none a known magnet or with a U, 83 quadrupole couplings lay typically 10% from the measured ones, but small ones can be far off, and in four salts with nearly degenerate d orbitals Fe's Mössbauer splittings were mostly 1.6 to 3 times too large."}, "notes": ["The gradients are for atoms at rest. Vzz is the tensor's principal value of largest size. A coupling is the size of eQVzz/h, for the isotope's tabulated quadrupole moment Q (Stone, IAEA, INDC(NDS)-0833, 2021). A site's number counts its element's sites in the structure's order.", "Spin–orbit coupling is left out, which can move the gradients at and beside Ta and Te. In our tests it moved some heavy elements' by next to nothing, and Bi's in Bi₂Se₃ by over half.", "At Fe, Te1, Te2, Te3 and Te4, a coarser mesh of k-points may change the gradient by up to a quarter, or by 0.04 × 10²¹ V/m² where it is small.", "The gradients are those of the magnetic state, whose order, uneven filling of the orbitals or slight distortion can give a site a gradient or an asymmetry that the structure's symmetry forbids. Where it makes a site's atoms differ, the largest is given. An NQR line leaves out the hyperfine field of that order, which would split it.", "The remaining notes are on the crystal's structure and ground state.", "r²SCAN+rVV10 can give a metal moments that are too large, or that the real one lacks, and can choose the wrong order."], "caution": "Some of these results are doubtful; see the notes after them.", "values": {"sites": {"Fe": {"Vzz_1e21_V_per_m2": -8.85, "asymmetry": 0.03}, "Ta": {"Vzz_1e21_V_per_m2": -13.2, "asymmetry": 0.62, "Vzz_axis": "at 35° to its shortest bond (to Te)", "isotope": "181Ta", "quadrupole_coupling_size_MHz": 1010, "highest_NQR_line_MHz": 208}, "Te1": {"Vzz_1e21_V_per_m2": 11.0, "asymmetry": 0.66}, "Te2": {"Vzz_1e21_V_per_m2": -8.92, "asymmetry": 0.52}, "Te3": {"Vzz_1e21_V_per_m2": -26.9, "asymmetry": 0.02}, "Te4": {"Vzz_1e21_V_per_m2": 18.6, "asymmetry": 0.82}}}, "structure": {"cell": {"a": 15.408, "b": 3.668, "c": 12.569, "beta": 119.96}, "sites": [["Fe", "4i", 0.2428, 0, 0.3476], ["Ta", "4i", 0.2453, 0, 0.8339], ["Te", "4i", 0.141, 0, 0.9738], ["Te", "4i", 0.1564, 0, 0.4864], ["Te", "4i", 0.3928, 0, 0.7819], ["Te", "4i", 0.3972, 0, 0.3121]], "relaxed_in": "r²SCAN+rVV10", "starting_structure": "a calculated one from the Open Quantum Materials Database"}, "ground_state": {"method": "r²SCAN+rVV10", "program": "dft", "energy_above_hull_meV_per_atom": 20, "magnetic_order": "antiferromagnetic"}, "notes_on_the_results": {"notes": ["By Löwdin's projections, Ta's d orbitals hold 4.10 electrons, and dxy + dx²−y² − (dxz + dyz)/2 − dz² is −0.17, with z along the axis of Vzz. These counts move charge from anions to cations, so they compare only between sites with like neighbours, and to about 0.03 electron. A positive imbalance makes Vzz more positive, but uneven p orbitals, which aren't counted, often outweigh it.", "Where the asymmetry is near 1, Vzz's sign and axis say little."]}, "run_times": {"this_property": ["r²SCAN+rVV10 single point with electric field gradients, 2 runs (24 atoms, spin-polarised): 3.6 min (180 k-points) and 5.3 min (400 k-points) on 16 vCPUs (Intel Xeon).", "r²SCAN+rVV10 single point (24 atoms, 192 k-points, spin-polarised): 4.8 min on 16 vCPUs (Intel Xeon).", "Together these used 3.7 vCPU-hours."]}}